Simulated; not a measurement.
{"formula": "Ti5VRh6", "space_group": "Immm", "property": "altermagnetism and spin splitting", "method": {"name": "r²SCAN", "program": "dft", "known_error": "Its classing of a given order agreed with a second analysis for all 137 antiferromagnets in our tests, so it is as sure as the calculated order and structure."}, "notes": ["The remaining notes are on the crystal's structure and ground state.", "r²SCAN can give a metal moments that are too large, or that the real one lacks, and can choose the wrong order."], "values": {"is_altermagnet": false, "largest_spin_moment_within_a_sphere_μB": 1.61}, "structure": {"cell": {"a": 4.184, "b": 6.865, "c": 12.188}, "sites": [["Ti", "2a", 0, 0, 0], ["Ti", "4i", 0, 0, 0.3581], ["Ti", "4j", 0.5, 0, 0.1839], ["V", "2d", 0.5, 0, 0.5], ["Rh", "4h", 0, 0.2834, 0.5], ["Rh", "8l", 0, 0.2299, 0.1671]], "relaxed_in": "r²SCAN", "starting_structure": "a calculated one from the Alexandria database"}, "ground_state": {"method": "r²SCAN", "program": "dft", "energy_above_hull_meV_per_atom": 0, "magnetic_order": "antiferromagnetic"}, "notes_on_the_results": {"notes": ["In the calculated order, spins are opposed in all of the V–V pairs at 4.18 Å. The real crystal's pattern can be another.", "It isn't an altermagnet, since a translation takes one spin's atoms to the other's, which makes the two spins' bands the same at every k-point. None of the orders that were searched is one."]}}